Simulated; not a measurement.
{"subject": "Diffusion of one Cu adatom on Ta(110) with Ge in a quarter of its top layer", "series": ["Adatoms on Ta(110) with Ge in a quarter of its top layer, in which the adatom changes", "Cu adatoms on Ta(110), with a solute in a quarter of its top layer, in which the solute changes"], "substrate": "The cell has Ta₆₀Ge₄ and one adatom, in 11.41 × 11.41 Å at 109°, and is 22.5 Å high. It was cut from the bcc crystal (a = 3.294 Å in r²SCAN+rVV10), with close-packed rows along x, and its lowest 32 atoms are held. The added element's arrangement is a chosen model, p(2×2), and wasn't compared with others, such as mixed, clustered or misfitted ones. The clean slab was relaxed in each semilocal method, also from one random shake, after which it distorted by up to 0.47 Å in RPBE (which lowers the cell by 0.05 eV). Each method keeps its own lowest structure, and the others' began from r²SCAN+rVV10's. The lowest site's slab was also relaxed without its adatom. That found nothing lower in PBEsol and RPBE. It ended under that clean slab, by 0.03 eV in r²SCAN+rVV10 (with atoms moved by up to 0.2 Å). So there adsorption energies count from that reconstructed layer, which this cell's size may select, and whose arrangement the site may or may not share. The clean surface's other values, the changes from it and the names of places are of the first structure. No other reconstruction was tried, whatever the real face does.", "method": {"r²SCAN+rVV10": "Plane-wave PAW in the DFT code, with a cutoff of 450 eV (the middle of a smooth one), 3 × 3 k-points centred on Γ, Gaussian smearing of 0.15 eV extrapolated to zero, and a dipole correction. Sites and saddles were run without spin, unless a test of each found a lower magnetic state. Each site and saddle is converged to 0.03 eV/Å on DFT's own forces, and each saddle's DFT curvature along its path is negative or nearly zero, unless a doubt says otherwise. Forces had an SCF tolerance of 1e-6 eV an atom, which is looser than the default. Each energy had the default, and the program's search for lower electronic states.", "PBEsol": "Converged in the same way at its own lattice constant (-0.4%), with a cutoff of 420 eV. Its points began at r²SCAN+rVV10's, and it had no search of its own for other sites or paths.", "RPBE": "Converged in the same way at its own lattice constant (+1.4%), with a cutoff of 420 eV. Its points began at r²SCAN+rVV10's, and it had no search of its own for other sites or paths.", "search": "The learned potential PET-MAD-S v1.6.0 and then PET-OMAD-S v1.0.0, corrected to this case's 79 r²SCAN+rVV10 points, proposed the structures. From 13 unlike places it found 2 sites and traced 6 paths between sites, and 5 exchanges with one surface atom, of which DFT followed the lowest if it came within about 0.6 eV of the hops. Every energy here is DFT's, but which sites a saddle joins, and the stability of each point in other directions, rest on that corrected potential.", "left_out": "The energies have no zero-point or thermal part, and no spin–orbit coupling. The cell is neutral, and the surface has no defects but those named."}, "known_errors": ["No measurement on a strained, capped, alloyed or partly covered metal was compared. Against 87 measured barriers on flat faces, mostly of metals, r²SCAN+rVV10's median error is 26% (0.08 eV), more often too high than too low, which misses our mark of 20%. Between cases that share an adatom or a substrate and differ by over 0.1 eV, it has the right order in 169 of 186 pairs, with a mean error of 47% of the mean difference. The measurements have errors too, and those of different laboratories sometimes differ severalfold. On the 67 that all three have, the median errors are 25% in r²SCAN+rVV10, 26% in PBEsol and 19% in RPBE.", "Against 26 measured adsorption energies of metal atoms, nearly all on metals, r²SCAN+rVV10's median error is 26% (0.53 eV; always guessing the measured median gives 15%), and it binds too strongly in 21. That misses our mark of 10%.", "A harder search from other starts, begun on another potential, was made for 24 random cases of this sort. It changed none of 31 barriers by over 0.03 eV, and 2 more had a value in only one of the searches. Rearranged structures are only met by chance, and it met one over 0.1 eV below the usual search's lowest in 1 of those cases. In one its lowest site was 1.6 eV (20%) higher.", "In 15 random cases on flat metals, two more layers with a finer k-mesh and more vacuum changed barriers by a mean of 0.01 eV (2% of their mean size) and at most 0.03 eV, and adsorption energies by a mean of 0.04 eV (1% or less of their mean size) and at most 0.14 eV. In 1 case the larger cell gave no barrier. In one more the two cells' lowest sites were unlike structures, 2.8 eV apart.", "In 11 random cases on flat metals, a wider cell changed barriers by a mean of 0.01 eV (3% of their mean size) and at most 0.07 eV, and adsorption energies by a mean of 0.04 eV (1% of their mean size) and at most 0.11 eV. In one more the two cells' lowest sites were unlike structures, 1.1 eV apart."], "meanings": "An adsorption energy is from the clean slab and the free atom, and is negative where the atom binds. A barrier for hopping is the highest saddle on the lowest route that was found from the adatom's lowest site to a copy of it, less that site's energy. A structure counts as rearranged, and not as a site, if an atom of the slab has left its place, or if the adatom lies over 2 Å below where it would touch the slab from above (by covalent radii). In an exchange the adatom takes a surface atom's place, and that atom becomes the adatom. Its barrier also counts from the lowest site.", "doubts": ["Some of these results are doubtful; see the notes after them."], "energies_eV": {"barrier for hopping, in the easiest direction": {"r²SCAN+rVV10": 0.509, "PBEsol": 0.512, "RPBE": 0.366}, "barrier for exchange with a surface atom": {"r²SCAN+rVV10": 0.473, "PBEsol": 0.452, "RPBE": 0.414}, "adsorption energy": {"r²SCAN+rVV10": -3.906, "PBEsol": -3.834, "RPBE": -3.015}, "adsorption energy in the rearranged structure": {"r²SCAN+rVV10": -3.98}}, "agreement_between_methods": ["The barrier for hopping spans 0.146 eV among these 3 methods, or 32% of their mean size.", "The adsorption energy spans 0.891 eV among these 3 methods, or 25% of their mean size.", "Of the easiest hop and exchange, the easiest hop is lower in RPBE, while exchange is lower in r²SCAN+rVV10 and PBEsol.", "They agree on the sign of each energy that more than one of them gives."], "rates_per_second": {"about": "At 25, 100, 250 and 400 °C, for crossing one copy of that saddle from the site that its barrier counts from, by transition-state theory with no tunnelling or recrossing. Every method takes r²SCAN+rVV10's prefactors, which treat the adatom alone, on a held slab, as a quantum harmonic oscillator. The prefactors haven't been checked against measurements, and an error of 0.1 eV in a barrier changes a rate 49-fold at 25 °C and 5.6-fold at 400 °C.", "hopping, in the easiest direction": {"prefactor": "3.8e12, 3.7e12, 3.7e12, 3.7e12 (from vibrations of 3.4, 4.0 and 4.8 THz at the site, and 3.3 and 5.4 THz across the saddle)", "r²SCAN+rVV10": "9.4e3, 5.0e5, 4.7e7, 5.8e8", "PBEsol": "8.3e3, 4.6e5, 4.4e7, 5.5e8", "RPBE": "2.4e6, 4.3e7, 1.1e9, 6.8e9", "fastest_over_slowest": "2.9e2, 94, 25, 12"}, "exchange with a surface atom": {"prefactor": "3.8e12, 3.7e12, 3.7e12, 3.7e12 (assumed to be that for hopping in the easiest direction, so these rates may be tenfold off or more)", "r²SCAN+rVV10": "3.8e4, 1.5e6, 1.0e8, 1.1e9", "PBEsol": "8.6e4, 2.9e6, 1.6e8, 1.5e9", "RPBE": "3.8e5, 9.6e6, 3.8e8, 3.0e9", "fastest_over_slowest": "9.9, 6.3, 3.7, 2.8"}}, "routes_in_r²SCAN+rVV10": {"barrier for hopping, in the easiest direction": "Routes of this height span the whole plane. On the corrected potential one of them has 3 moves, of 3.1, 0.5 and 2.3 Å, and advances by (1.9, -5.4) Å.", "barrier for exchange with a surface atom": "On the corrected potential the Ge atom that is pushed out ends 2.8 Å from where the adatom was."}, "sites_and_saddles_in_r²SCAN+rVV10": {"lowest site": {"place": "0.2 Å from a long bridge (the lattice's own site)", "nearest_neighbours_A": "1 Ge at 2.40, 1 Ta at 2.61, 2 Ta at 2.65", "height_over_the_clean_slab's_outermost_atom_A": 1.48, "most_displaced_atom_of_the_slab": "Ge, by 0.40 Å", "adatom's_Bader_charge_e": -0.44, "adatom's_Hirshfeld_moment_muB": 0.0, "atoms_around_the_adatom_A": "Cu 0.00 0.00 0.00; Ge 1.05 1.49 -1.55; Ta -1.25 -1.77 -1.45; Ta 1.60 -1.42 -1.56; Ta -1.88 1.03 -1.56; Ta -0.15 -0.22 -3.70"}, "saddle of the hop": {"energy_over_the_lowest_site_eV": 0.509, "place": "0.3 Å from a short bridge", "nearest_neighbours_A": "1 Ta at 2.49, 1 Ta at 2.56", "height_over_the_clean_slab's_outermost_atom_A": 1.96, "most_displaced_atom_of_the_slab": "Ge, by 0.43 Å", "adatom's_Bader_charge_e": -0.38, "adatom's_Hirshfeld_moment_muB": 0.0, "adatom's_rough_share_of_the_motion_along_the_path": 0.97, "atoms_around_the_adatom_A": "Cu 0.00 0.00 0.00; Ta 0.05 -1.44 -2.02; Ta -0.46 1.46 -2.05; Ge 2.27 1.95 -1.85; Ta 2.83 -0.81 -2.04; Ta -2.75 -1.14 -2.01"}, "saddle of the exchange": {"energy_over_the_lowest_site_eV": 0.473, "nearest_neighbours_A": "1 Ge at 2.24, 1 Ta at 2.49, 1 Ta at 2.56, 1 Ta at 2.73, 1 Ta at 2.96", "height_over_the_clean_slab's_outermost_atom_A": 0.65, "most_displaced_atom_of_the_slab": "Ge, by 1.58 Å, with its neighbours 1 Cu at 2.24, 1 Ta at 2.55, 1 Ta at 2.62, 1 Ta at 2.78, 1 Ta at 3.00 Å", "adatom's_Bader_charge_e": -0.58, "adatom's_Hirshfeld_moment_muB": 0.0, "adatom's_rough_share_of_the_motion_along_the_path": 0.72, "atoms_around_the_adatom_A": "Cu 0.00 0.00 0.00; Ge 0.83 2.08 0.08; Ta 1.42 -1.87 -0.83; Ta -2.39 0.49 -0.77; Ta -1.45 -2.21 -0.70; Ta -0.44 -0.57 -2.87; Ta 3.18 0.84 -0.76; Ta 1.46 2.10 -2.86; Ta -1.41 2.12 -2.88; Ta 2.46 -0.62 -3.01; Ta -0.70 4.03 -0.75"}, "end of the exchange": {"nearest_neighbours_A": "1 Ge at 2.28, 1 Ta at 2.51, 2 Ta at 2.65, 1 Ta at 2.82, 1 Ta at 3.00", "height_over_the_clean_slab's_outermost_atom_A": -0.26, "most_displaced_atom_of_the_slab": "Ge, by 1.83 Å, with its neighbours 1 Cu at 2.28, 1 Ta at 2.56, 2 Ta at 2.64 Å", "place": "in the place of the atom that it pushed out", "adatom's_Bader_charge_e": -0.76, "adatom's_Hirshfeld_moment_muB": 0.0, "atoms_around_the_adatom_A": "Cu 0.00 0.00 0.00; Ge -1.05 -1.49 1.38; Ta 0.78 1.11 -2.11; Ta 2.63 -0.29 0.11; Ta -1.15 2.39 0.11; Ta -1.21 -1.71 -1.89; Ta 1.73 2.45 0.20; Ta 1.67 -1.67 -2.05; Ta -2.13 1.02 -2.05; Ta -3.12 -0.37 0.17; Ta 0.68 -3.07 0.17; Ta -2.37 -3.36 0.24"}, "other site 1": {"energy_over_the_lowest_site_eV": 0.07, "nearest_neighbours_A": "1 Ge at 2.45, 1 Ta at 2.50, 1 Ta at 2.56, 1 Ta at 2.97", "height_over_the_clean_slab's_outermost_atom_A": 1.28, "most_displaced_atom_of_the_slab": "Ge, by 0.94 Å, with its neighbours 2 Ta at 2.65, 1 Ta at 2.71, 1 Ta at 2.75, 1 Ta at 2.80, 1 Ta at 2.91 Å", "adatom's_Bader_charge_e": -0.46, "adatom's_Hirshfeld_moment_muB": 0.0, "atoms_around_the_adatom_A": "Cu 0.00 0.00 0.00; Ge 1.77 -0.95 -1.40; Ta -1.86 -0.90 -1.41; Ta 0.99 1.93 -1.37; Ta -1.82 1.95 -1.30; Ta -0.14 0.44 -3.51; Ta -0.09 -3.40 -1.32"}}, "clean_surface": {"work_function_eV": {"r²SCAN+rVV10": 4.37, "PBEsol": 4.36, "RPBE": 4.16}, "top_layer's_d_band_centre_from_the_Fermi_level_eV": {"r²SCAN+rVV10": {"Ta": 1.08}}}, "free_atom": {"moment_muB": {"r²SCAN+rVV10": 1.0, "PBEsol": 1.0, "RPBE": 1.0}}, "notes_on_the_results": {"doubts": ["r²SCAN+rVV10 converged on a lower minimum than the one given, which the search's last paths don't include, so it may have missed a lower site.", "The search met a structure in which the atom has gone beneath the surface, or displaced or reacted with its atoms, and which is 0.07 eV lower in r²SCAN+rVV10. So any barriers are those of a metastable adatom. In r²SCAN+rVV10 that structure is the exchange's end.", "At the other site 1 an atom far from the adatom has moved by 0.4 Å, so its energy probably depends on the cell's size.", "The clean slab takes another structure in RPBE than in r²SCAN+rVV10, so their values are for unlike surfaces."]}, "run_times": ["r²SCAN+rVV10 relaxation of a bulk metal in the DFT code (1 atoms): 12 s on 8 vCPUs (AMD EPYC).", "r²SCAN+rVV10 relaxation of a clean slab (64 atoms): 969 s on 16 vCPUs (AMD EPYC).", "search for sites and paths on the learned potential PET-MAD-S v1.6.0 (65 atoms): 705 s on 8 vCPUs (AMD EPYC).", "r²SCAN+rVV10 single points that steer the search in the DFT code, 11 runs (65 atoms): 121 to 809 s each on 16 vCPUs (AMD EPYC, AMD EPYC 9755, Intel Xeon, Intel Xeon 6975P-C).", "search for sites and paths on the learned potential PET-OMAD-S v1.0.0, corrected to the DFT points so far, 10 runs (65 atoms): 351 to 864 s each on 8 vCPUs (AMD EPYC, Intel Xeon).", "r²SCAN+rVV10 points that settle a minimum, and its search for lower states, in the DFT code, 5 runs (65 atoms): 1,844 to 3,159 s each on 16 vCPUs (AMD EPYC, Intel Xeon, Intel Xeon 6975P-C).", "r²SCAN+rVV10 points that settle a saddle, and its search for lower states, in the DFT code, 7 runs (65 atoms): 1,224 to 5,176 s each on 16 vCPUs (AMD EPYC, Intel Xeon 6975P-C, Intel Xeon Platinum 8259CL).", "r²SCAN+rVV10 single point of a clean slab, with the search for lower states, in the DFT code (64 atoms): 1,210 s on 16 vCPUs (AMD EPYC).", "r²SCAN+rVV10 states of a free atom in the DFT code (1 atoms): 31 s on 8 vCPUs (AMD EPYC).", "r²SCAN+rVV10 single points for the adatom's vibrations in the DFT code, 2 runs (65 atoms): 585 to 1,705 s each on 16 vCPUs (AMD EPYC, Intel Xeon).", "PBEsol relaxation of a bulk metal in the DFT code (1 atoms): 8 s on 8 vCPUs (AMD EPYC).", "PBEsol relaxation of a clean slab, 2 runs (64 atoms): 63 to 546 s each on 16 vCPUs (AMD EPYC, Intel Xeon).", "PBEsol single point of a clean slab, with the search for lower states, in the DFT code (64 atoms): 1,036 s on 16 vCPUs (Intel Xeon).", "PBEsol states of a free atom in the DFT code (1 atoms): 11 s on 8 vCPUs (AMD EPYC).", "PBEsol points that settle a minimum, and its search for lower states, in the DFT code, 2 runs (65 atoms): 823 to 2,033 s each on 16 vCPUs (AMD EPYC 9755, Intel Xeon).", "PBEsol points that settle a saddle, and its search for lower states, in the DFT code, 3 runs (65 atoms): 674 to 1,123 s each on 16 vCPUs (AMD EPYC 9755, Intel Xeon, Intel Xeon 6975P-C).", "RPBE relaxation of a bulk metal in the DFT code (1 atoms): 9 s on 8 vCPUs (AMD EPYC).", "RPBE relaxation of a clean slab, 2 runs (64 atoms): 120 to 936 s each on 16 vCPUs (AMD EPYC, Intel Xeon).", "RPBE single point of a clean slab, with the search for lower states, in the DFT code (64 atoms): 1,092 s on 16 vCPUs (Intel Xeon Platinum 8488C).", "RPBE states of a free atom in the DFT code (1 atoms): 11 s on 8 vCPUs (AMD EPYC).", "RPBE points that settle a minimum, and its search for lower states, in the DFT code, 2 runs (65 atoms): 911 to 2,151 s each on 16 vCPUs (Intel Xeon, Intel Xeon 6975P-C).", "RPBE points that settle a saddle, and its search for lower states, in the DFT code, 3 runs (65 atoms): 1,181 to 3,605 s each on 16 vCPUs (AMD EPYC 9755, Intel Xeon).", "r²SCAN+rVV10 relaxation of a clean slab (64 atoms): 17 s on one H100.", "r²SCAN+rVV10 single point of a clean slab, with the search for lower states, in the DFT code (64 atoms): 47 s on one H100.", "PBEsol relaxation of a clean slab (64 atoms): 17 s on one H100.", "PBEsol single point of a clean slab, with the search for lower states, in the DFT code (64 atoms): 24 s on one H100.", "RPBE relaxation of a clean slab (64 atoms): 18 s on one H100.", "RPBE single point of a clean slab, with the search for lower states, in the DFT code (64 atoms): 28 s on one H100."]}